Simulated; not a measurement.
{"formula": "CaEuBr4", "space_group": "P2/m", "property": "refractive index and optical absorption", "method": {"name": "r²SCAN+rVV10 by independent particles, moved to HSE06's gap, without excitons, local fields, phonons or spin–orbit coupling", "program": "dft", "known_error": "We have no test on magnets, and in our tests on 54 other crystals with direct gaps over 1.2 eV, it missed the refractive index measured below the gap by 3% on average."}, "notes": ["The onsets share the error of HSE06's gap. In our tests on three rock-salt chalcogenides of divalent europium, HSE06's gap was 1 to 1.5 eV narrower than the measured one, and we have no test on its other compounds.", "The remaining notes are on the crystal's structure and ground state.", "r²SCAN can make the volume of a compound of divalent Eu 5% too small.", "r²SCAN puts europium's filled 4f states too high, so the real gap may be much wider than r²SCAN's.", "r²SCAN+rVV10 can choose the wrong magnetic order, or give one to a crystal that really has none."], "caution": "Some of these results are doubtful; see the notes after them.", "values": {"refractive_index_at_long_wavelengths": 1.74, "electronic_permittivity": 3.04, "refractive_index_at_589_nm": 1.78, "refractive_index_at_589_nm_by_polarisation": {"perpendicular to the bc plane": 1.74, "along c": 1.79, "along b": 1.81}, "birefringence_at_long_wavelengths": 0.054, "birefringence_at_589_nm": 0.067, "abbe_number": 26, "onset_of_direct_absorption_at_1_per_μm_eV": 3.39, "onset_above_band_gap_eV": 0.06, "onset_of_direct_absorption_at_10_per_μm_eV": 7.62, "direct_absorption_at_589_nm_per_μm": 0, "efficiency_of_an_ideal_solar_cell_0.5_μm_thick_by_direct_absorption_percent": 1.8}, "structure": {"cell": {"a": 6.631, "b": 4.355, "c": 7.569, "beta": 112.23}, "sites": [["Ca", "1a", 0, 0, 0], ["Eu", "1f", 0, 0.5, 0.5], ["Br", "2m", 0.2543, 0, 0.7629], ["Br", "2n", 0.252, 0.5, 0.2399]], "relaxed_in": "r²SCAN+rVV10", "starting_structure": "a calculated one from the Alexandria database"}, "ground_state": {"method": "r²SCAN+rVV10", "program": "dft", "energy_above_hull_meV_per_atom": 35, "magnetic_order": "ferromagnetic", "kind_of_order_is_decided_in_this_method": false}, "notes_on_the_results": {"notes": ["Every transition is moved up by 2.13 eV, which makes the least direct gap 3.33 eV, as in HSE06. That is also its band gap.", "The transition across r²SCAN+rVV10's least direct gap, at Γ, is weak: its Kane energy 2|p|²/m is 0.16 eV, as a mean over polarisations. That is summed over the 2 transitions within about 0.03 eV of the lowest. No transition at that point up to 3.0 eV higher has a mean Kane energy of 1 eV.", "Some polarisation reaches 1 per μm at 3.34 eV, and at 3.50 eV all of them do, a spread of 0.15 eV. The first polarisation lies along b and the last along a, 90° apart.", "Up to 10 eV, the mean ε₂, smoothed by 0.1 eV, has peaks of 0.75 at 3.8 eV, 0.31 at 6.3 eV and 4.3 at 8.6 eV.", "The shift exceeds the gap that it corrects, so the strength of the absorption near the edge is uncertain. Where that absorption is strong, the index is uncertain too, even at long wavelengths. In a magnet one shift for all transitions is crude, and those within an ion's own shell, which colour many such crystals, are missing. Local fields would lower the index and the absorption most for light polarised perpendicular to its layers. In our tests on four layered semiconductors, that index less the one within the layers was 0.2 to 0.6 too high, so a large birefringence may be half the real one, and a small one many times too small or of the wrong sign. r²SCAN+rVV10 misplaces the f levels of Eu, so the transitions from or to them are unreliable.", "The remaining notes are on the crystal's structure and ground state.", "The magnetic order is undecided, since the lowest states are too close to rank with confidence.", "The gap depends on the order: in r²SCAN+rVV10 and on the same k-points, another state, with opposed spins and no net moment, has a gap that is 0.11 eV wider."]}, "run_times": {"this_property": ["HSE06 single point with band energies (6 atoms, 50 k-points, bands at 7 k-points, spin-polarised): 18 s on 16 vCPUs (Intel Xeon).", "r²SCAN+rVV10 single point with independent-particle optics (6 atoms, 288 k-points, 144-point k-mesh for the optics, 84 bands, k·p interpolation between the k-points, spin-polarised): 29 s on 16 vCPUs (Intel Xeon).", "r²SCAN+rVV10 single point with independent-particle optics (6 atoms, 288 k-points, 1 k-point for the optics, 28 empty bands, spin-polarised): 44 s on 16 vCPUs (Intel Xeon).", "Together these used 24 vCPU-minutes."]}}